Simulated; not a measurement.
{"property": "XPS core-level shifts at a defect", "host": "α-quartz SiO₂", "formula": "SiO2", "space_group": "P3_221", "defect": "F on a site of O next to a vacancy of O", "symbol": "F_O–v_O(+1)", "charge": 1, "series": ["Core-level shifts of F in α-quartz SiO₂", "Core-level shifts of the host's atoms around a guest on a site of O next to a vacancy of O in α-quartz SiO₂"], "method": "Every value is calculated by DFT, and not measured, in the plane-wave PAW program VASP 6.6.1. The cell has 144 sites, on a lattice from r²SCAN in our DFT code, with one mean-value k-point, a cutoff of 410 eV and the PAW files F, O and Si_GW. The start is the lowest state of this charge in an earlier search of many sites, shapes and spins, in r²SCAN and HSE06. Its relaxation is in the meta-GGA r²SCAN, as a closed shell. That state's bonds, charges and core levels are used to choose at most three atoms, within 5.5 Å of the defect. On that structure, r²SCAN, the screened hybrid HSE06 and the GGA PBEsol give each one's binding energy as the difference of two total energies (ΔSCF), without and with a whole core hole. Its electron leaves the cell, the valence electrons relax, and the atoms and the other core electrons are held. The hole has no spin, and there is no spin–orbit coupling. Such an energy holds a constant of the PAW file, so only its shift is given, from a reference in the same supercell. Our own code aligns each cell with the perfect one by its far atoms' core levels, and takes out the potential of a charged defect's images, as Kumagai and Oba's point charges (Phys. Rev. B 89, 195205) in the crystal's calculated static permittivity. Bader charges are from critic2, with the smooth valence density summed in the whole density's basins, so they can differ from all-electron ones. The warm-ups start from neutral atoms' density, which in a charged cell draws a harmless warning from VASP's mixer (BRMIX).", "definitions": "A positive shift is to a higher binding energy. It's that between two peaks of one sample, with one Fermi level, in the limit of few defects. A defect that moves the Fermi level also moves all the peaks together, which isn't counted. A charged defect's own potential is counted, with no screening by free carriers or by a nearby defect of the other sign. The initial-state part is from the Kohn–Sham core level in the ground state, and the screening part is the rest, which is negative where the electrons screen the hole better than at the reference. The final state is the one that an SCF with a closed shell reached, and there are no satellites, widths or intensities. Few atoms lie beside a dilute defect, so a shift doesn't show that its peak could be seen. A small v is a vacancy.", "lab_check": "This method missed its lab check, whose mark was a mean miss of 25%. On 36 shifts of a host's atom with one or two known bonds changed, r²SCAN's mean miss was 0.63 eV, or 56% of the measured shifts' mean size (59% in HSE06 and 52% in PBEsol). Of the 34 that were measured at 0.3 eV or more, it gave 33 the right sign and 1 almost no shift, but it gave the smaller shift of Si–H in silicon the wrong sign. All are lines of O, C, Si, Ge or As, so no metal's line was checked, and none was measured at a lone defect in a bulk crystal. They are of the same bond at a surface, at an interface or in a film, where its strain, screening and charge differ. Our shift was too large in 13 of the 14 where our defect was charged (mostly O–H), and too small in 15 of the 22 where it was neutral. On 6 shifts between two forms of a guest, mostly in heavily doped or implanted samples, r²SCAN's mean miss was 2.55 eV (89%), with every sign right. Most of that miss is from two shifts in SiO₂ between forms of opposite charge, which it made about 2.5 times too large.", "known_error": "In our tests in r²SCAN, a cell about twice as large moved 35 shifts at 16 charged defects by a mean 0.02 eV (1.5% of their mean size) and at most 0.08, and 12 shifts at 6 neutral ones by a mean 0.04 eV (6%) and at most 0.15, at a deep defect in silicon. A cutoff of 600 eV with harder PAW files for the light elements moved 20 shifts by a mean 0.01 eV (0.7%). Like atoms' core levels in the perfect cells differ by up to 0.04 eV, and mostly by under 0.01, so a shift of under 0.1 eV means little. Searching 61 defects again, with three times the random moves, found a lower state at 7 of their 183 stable charges (4%).", "notes": ["In our tests on a few gas molecules, the frozen core of this PAW file for Si made Si 2p shifts about 10% larger than all-electron ΔSCF's in PySCF with bonds to F or Cl, and about 20% with bonds to O."], "lines": [{"line": "F 1s", "atom": "F1", "which": "the defect's own F", "neighbours_in_r²SCAN": "2 Si at 1.73 to 1.83 Å", "Bader_charge_in_r²SCAN_e": -0.89, "against": "the line of F_O(+1) in the same crystal", "shift_eV": {"r²SCAN": -0.67, "HSE06": -0.68, "PBEsol": -0.66}, "agreement_between_methods": "The three methods agree on the sign. They span 0.02 eV, or 3% of their mean size.", "parts_in_r²SCAN_eV": {"initial_state": -0.42, "screening": -0.25}, "alignment_and_images_included_in_r²SCAN_eV": -0.04, "reference_sites_in_r²SCAN": [{"neighbours": "2 Si at 1.74 to 1.77 Å", "Bader_charge_e": -0.88}]}, {"line": "Si 2p", "atom": "Si2", "which": "the Si whose bonds the defect changes most, or one of several such, which is on or near a site of its own, 1.1 Å from the nearest part of the defect", "neighbours_in_r²SCAN": "2 O at 1.59 to 1.60 Å, 1 F at 1.83 Å and 1 Si at 2.43 Å", "Bader_charge_in_r²SCAN_e": 2.06, "against": "the line of Si in the perfect crystal", "shift_eV": {"r²SCAN": 1.41, "HSE06": 1.51, "PBEsol": 1.44}, "agreement_between_methods": "The three methods agree on the sign. They span 0.10 eV, or 7% of their mean size.", "parts_in_r²SCAN_eV": {"initial_state": 1.88, "screening": -0.47}, "alignment_and_images_included_in_r²SCAN_eV": 0.7, "reference_sites_in_r²SCAN": [{"neighbours": "4 O at 1.61 to 1.62 Å", "Bader_charge_e": 3.23}]}, {"line": "O 1s", "atom": "O6", "which": "of the O at and around the defect, the one with the largest initial-state shift, which is on or near a site of its own, 2.4 Å from the nearest part of the defect", "neighbours_in_r²SCAN": "2 Si at 1.60 to 1.65 Å", "Bader_charge_in_r²SCAN_e": -1.6, "against": "the line of O in the perfect crystal", "shift_eV": {"r²SCAN": 1.24, "HSE06": 1.26, "PBEsol": 1.22}, "agreement_between_methods": "The three methods agree on the sign. They span 0.04 eV, or 3% of their mean size.", "parts_in_r²SCAN_eV": {"initial_state": 1.49, "screening": -0.25}, "alignment_and_images_included_in_r²SCAN_eV": 0.68, "reference_sites_in_r²SCAN": [{"neighbours": "2 Si at 1.61 to 1.62 Å", "Bader_charge_e": -1.62}]}], "structure_in_r²SCAN": {"shape": "One F lies on a 2-fold site of O, with 2 Si at 1.73 to 1.83 Å. A 2-fold site of O is empty, 2.52 Å from the F. Of the host's other atoms, these have drawn together: Si–Si from 3.06 to 2.43 Å.", "largest_force_eV_per_Å": 0.03, "triplet_above_the_closed_shell_at_this_structure_and_k_point_eV": 5.55, "nearest_and_most_shifted_atoms": {"columns": "atom, x, y and z (Å from the defect's middle), Bader charge (e), and initial-state shift (eV; F 1s, O 1s and Si 2p) from its own site in the perfect crystal, or for one of the defect's own atoms from its reference", "rows": ["F1 -0.855 -0.286 -0.882 -0.89 -0.42", "Si2 0.363 0.743 0.019 +2.06 +1.88", "Si3 1.349 -1.012 1.376 +2.81 +1.07", "Si4 -1.045 -1.463 -2.136 +3.23 +2.00", "O5 -0.670 1.742 0.708 -1.61 +1.40", "O6 1.059 1.399 -1.269 -1.60 +1.49", "O7 0.297 -1.463 2.511 -1.61 +0.95", "O8 2.757 -0.729 2.116 -1.62 +0.96", "O9 0.421 -1.582 -2.715 -1.60 +1.40", "O10 -1.552 -2.734 -1.348 -1.60 +1.37", "O11 1.473 -2.166 0.252 -1.62 +1.00", "O12 -2.086 -0.800 -3.133 -1.60 +1.41", "O13 0.867 1.504 3.947 -1.62 +0.67", "O14 -2.153 -0.794 2.142 -1.62 +0.66", "Si15 -1.008 3.073 1.607 +3.24 +0.89", "O16 -3.488 -2.202 0.352 -1.61 +0.77"]}, "references": {"F_O(+1)": "One F lies on a 2-fold site of O, with 2 Si at 1.74 to 1.77 Å."}, "primitive_cell_Å": ["4.9192 0.0000 0.0000", "-2.4596 4.2602 0.0000", "0.0000 0.0000 5.4160"], "supercell_matrix": [[-2, 1, 0], [-2, -3, 0], [2, 1, 2]], "nearest_image_Å": 13}, "run_times": ["r²SCAN relaxation in VASP, with core levels and a triplet's single point, 2 runs (143 to 144 atoms): 1,110 to 1,418 s each on 16 vCPUs (AMD EPYC).", "r²SCAN relaxation of the perfect cell in VASP, with core levels and Bader charges (144 atoms): 271 s on 16 vCPUs (Intel Xeon).", "r²SCAN single point in VASP, and its Bader charges in critic2, 3 runs (143 to 144 atoms): 191 to 264 s each on 16 vCPUs (AMD EPYC).", "r²SCAN single points without a core hole and with each, in VASP, from a semilocal warm-up, 4 runs (143 to 144 atoms): 193 to 763 s each on 16 vCPUs (AMD EPYC, Intel Xeon).", "HSE06 single point without a core hole, in VASP, from a semilocal warm-up, 3 runs (143 to 144 atoms): 603 to 856 s each on 16 vCPUs (AMD EPYC).", "HSE06 single point with a core hole, in VASP, from a semilocal warm-up, 6 runs (143 to 144 atoms): 737 to 1,044 s each on 16 vCPUs (AMD EPYC).", "PBEsol single points without a core hole and with each, in VASP, from a semilocal warm-up, 4 runs (143 to 144 atoms): 118 to 249 s each on 16 vCPUs (AMD EPYC).", "PBEsol single point without a core hole, in VASP, from a semilocal warm-up (144 atoms): 74 s on 16 vCPUs (Intel Xeon)."]}